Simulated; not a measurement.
{"formula": "Y2ScInN", "space_group": "P4/mmm", "property": "plasma frequency and Fermi velocity", "method": {"name": "r²SCAN", "program": "The DFT code and BoltzTraP2 26.3.1", "known_error": "In our tests on 28 metals, its plasma frequencies missed the measured ones by 13% in the median and were mostly too high, most of all in the magnets Fe and FeSn, at 1.7 and 2.6 times the measured."}, "notes": ["BoltzTraP2 interpolated the bands from 200 irreducible k-points. The sums over the Fermi surface are at 300 K, without spin–orbit coupling. The plasma frequency is Drude's, unscreened. All electrons are taken to have one mean free path λ, which isn't calculated. Correlations that make electrons heavier are left out."], "values": {"plasma_frequency_eV": 2.99, "rms_fermi_velocity_1e5_m_per_s": 3.92, "resistivity_times_mean_free_path_1e-16_ohm_m2": 21.7, "lowest_plasma_frequency_eV": 2.95, "highest_plasma_frequency_eV": 3.01, "resistivity_times_mean_free_path_along_best_axis_1e-16_ohm_m2": 21.5, "resistivity_times_mean_free_path_along_worst_axis_1e-16_ohm_m2": 22.0}, "structure": {"cell": {"a": 4.802, "c": 4.503}, "sites": [["Y", "2e", 0, 0.5, 0.5], ["Sc", "1a", 0, 0, 0], ["In", "1c", 0.5, 0.5, 0], ["N", "1b", 0, 0, 0.5]], "relaxed_in": "r²SCAN", "starting_structure": "a calculated one from the Alexandria database"}, "ground_state": {"method": "r²SCAN", "program": "dft", "energy_above_hull_meV_per_atom": 23, "magnetic_order": "none"}, "notes_on_the_results": {"notes": ["The plasma frequency is 3.01 eV in the ab plane and 2.95 along c, with a root mean square of 2.99. On their own k-mesh, these sums have 0.46 states per eV and atom at the Fermi level.", "The resistivity times λ is 21.5 × 10⁻¹⁶ Ω m² in the ab plane and 22.0 along c, with a harmonic mean of 21.7."]}, "run_times": {"this_property": ["r²SCAN single point with band energies, 3 runs (5 atoms, 384 k-points): from 8 s (bands at 80 k-points) to 19 s (bands at 320 k-points) on 4 vCPUs (AMD EPYC), summing to 38 s.", "BoltzTraP2, band interpolation and Boltzmann transport, 2 runs (5 atoms, 2 bands): 2 s (80 irreducible k-points) and 2 s (200 irreducible k-points) on 4 vCPUs (Intel Xeon).", "Together these used 2.8 vCPU-minutes."]}}